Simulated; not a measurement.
{"formula": "HgS", "space_group": "F-43m", "property": "point defect", "of": {"defect": "Cl on S's site"}, "method": {"name": "HSE06 supercell at one k-point, with the atoms held where r²SCAN+rVV10 left them after a search in PBEsol, and corrected for its size", "program": "VASP 6.6.1, with our DFT code for the band gap and the permittivities, and pydefect 0.10.1 for the correction", "known_error": "Twenty donors' levels were 0.13 eV from measured ones on average, but the eight deeper than 0.1 eV were 0.3 off and the worst 1.2; those tests had no host whose gap r²SCAN closes."}, "notes": ["A shallow level's depth isn't the hybrid's own, since the model takes its mass and permittivity from the study in r²SCAN.", "The remaining notes are on the crystal's structure and ground state.", "A real form can lie above another if it is made at high pressure or temperature. DFT can also misrank two forms, as r²SCAN puts rutile above anatase, and hcp Co above bcc."], "caution": "Some of these results are doubtful; see the notes after them.", "structure": {"cell": {"a": 5.895}, "sites": [["Hg", "4a", 0, 0, 0], ["S", "4c", 0.25, 0.25, 0.25]], "relaxed_in": "r²SCAN+rVV10", "starting_structure": "a measured one from the Crystallography Open Database"}, "values": {"host_band_gap_eV": 0.39, "stable_charges": [1, 0], "transition_levels": [{"charges": "+1/0", "above_valence_band_eV": 0.39, "below_conduction_band_eV": 0.0, "kind": "shallow donor"}]}, "ground_state": {"method": "r²SCAN+rVV10", "program": "our DFT code", "energy_above_hull_meV_per_atom": 42, "magnetic_order": "none"}, "notes_on_the_results": {"notes": ["Charges from +1 to −1 were calculated, in a supercell of 54 atoms whose images lie 12.5 Å apart. There, at one mean-value k-point, away from Γ, VASP relaxed eight defect structures with PBEsol, and then, with r²SCAN+rVV10, the best at each charge that the defect held. A relaxation stops, often at its first step in the second functional, once it is predicted to gain under 4 meV more in the first or 8 meV in the second, and that gain is counted. One that runs out of steps may have up to 50 meV left. The size correction (after Kumagai and Oba) uses a static permittivity of 18.9, from our DFT code's perturbation theory with r²SCAN. That functional gives this crystal next to no gap, so the permittivity is a rough one, from a coarse k-mesh that avoids the points of high symmetry, and with the response to a field in HSE06.", "VASP then ran HSE06 on two of the defect's structures and on the perfect cell, with the atoms held. Those are the states that were stable in r²SCAN or might become so, and the hybrid hasn't tested any other charge. The valence-band top is the perfect cell's highest level, moved by r²SCAN's step from its k-point to the true top, and the gap of 0.4 eV is HSE06's by our DFT code. Spin–orbit coupling is left out, and may narrow that gap by up to a few tenths of an eV.", "As the Fermi level rises through the gap, the defect's charge goes from +1 to 0. (+1/0) is shallow: no deeper state of its electron was found, and a hydrogen-like model with a calculated band mass of 0.078 free-electron masses binds it by under 0.01 eV. No negative state was found to be stable in the gap.", "Counting from the valence-band top, the study from r²SCAN+rVV10's energies, in the same gap, has (+1/0) shallow, under 0.01 eV from the conduction-band bottom by a hydrogen-like model.", "At a charge of +1, it has 4 Hg at 2.78 to 2.94 Å, where S had 4 Hg at 2.55 Å.", "In HSE06 some of the charge is in a band at a charge of 0, so that state is left out.", "At a charge of −1 the extra electrons spread widely from each of the search's usual starting structures that settled in PBEsol, whose conduction band lies too low. So four distorted starting structures were relaxed again at a k-point where that band lies 0.70 eV higher. None gave a settled structure with those electrons localised in the gap. A DX centre isn't ruled out.", "These further numbers aren't settled. A state at a charge of 0 isn't counted, since some of the charge is in a band. If it is counted, then by HSE06's own states, at +1 and 0, (+1/0) lies 1.16 eV inside the conduction band. The energy of so spread an electron depends on the cell. At its one k-point, the perfect crystal's lowest empty level lies 1.36 eV above the conduction-band bottom, and the electron gains up to 0.09 eV by exchange with itself.", "With so narrow a gap in r²SCAN the bands are far from parabolic, so the band mass is rough, and so is a shallow level's depth. Only the nearest neighbours are listed, so longer bonds may be left out.", "In r²SCAN+rVV10 the crystal's bands meet or nearly do, so its step to the valence-band top is rough.", "The remaining notes are on the crystal's structure and ground state.", "The crystal lies 42 meV per atom above another structure of this formula, a measured one (COD 9012082) in space group P3_221.", "The ground state's bands, in r²SCAN+rVV10, touch or overlap only slightly, and that functional can close a real gap."]}, "run_times": {"this_property": ["Our DFT code, r²SCAN single point, 2 runs (2 atoms): 3 s (6×6×6 k-mesh) and 6 s (16×16×16 k-mesh) on 4 vCPUs (AMD EPYC).", "Our DFT code, r²SCAN single point with band energies, 4 runs (2 atoms): from 3 s (1,024 k-points, bands at 2 k-points) to 8 s (1,024 k-points, bands at 413 k-points) on 4 vCPUs (AMD EPYC), summing to 21 s.", "Our DFT code, HSE06 single point (2 atoms, 7×7×7 k-mesh): 6 s on 16 vCPUs (AMD EPYC).", "Our DFT code, HSE06 single point with band energies, 2 runs (2 atoms, 7×7×7 k-mesh, bands at 2 k-points): 10 to 11 s each on 16 vCPUs (AMD EPYC).", "Our DFT code, r²SCAN DFPT permittivity and Born charges with their ground state, stopped by an error (2 atoms, 6×6×6 k-mesh): 4 s on 16 vCPUs (AMD EPYC).", "Our DFT code, HSE06 DFPT permittivity and Born charges with their ground state (2 atoms, 6×6×6 k-mesh): 3.8 min on 16 vCPUs (AMD EPYC).", "Our DFT code, r²SCAN DFPT Γ-point phonons with their ground state (2 atoms, 6×6×6 k-mesh): 19 s on 4 vCPUs (AMD EPYC).", "pydefect, finite-size charge corrections, 8 runs: 2 to 3 s each on 4 vCPUs, summing to 22 s.", "Its runs, timed or not, include those on the perfect crystal, and the semilocal search for the defect's structures."]}}